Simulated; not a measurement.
{"formula": "InThNS2", "space_group": "P4/nmm", "property": "spin–orbit splittings at the band edges", "method": {"name": "r²SCAN with spin–orbit coupling", "program": "dft", "known_error": "In our tests on 11 semiconductors with no atom heavier than tellurium, r²SCAN's split-off energies were typically 5% under the measured ones (in Carrier and Wei, arXiv:cond-mat/0403409), while its gaps are usually too narrow, and its spin splittings have had only one test against measurement (Sakano et al., arXiv:1205.3005)."}, "notes": ["The bands, and so the gap, were made self-consistent with spin–orbit coupling, with no atom moved.", "The crystal has an inversion, which with time reversal keeps every level twofold, so no band's spins are split.", "Coordinates of k are in the reciprocal axes of the conventional cell."], "structure": {"origin_choice": 2, "cell": {"a": 4.023, "c": 12.992}, "sites": [["In", "2c", 0.25, 0.25, 0.3932], ["Th", "2c", 0.25, 0.25, 0.9087], ["N", "2a", 0.75, 0.25, 0], ["S", "2c", 0.25, 0.25, 0.2098], ["S", "2c", 0.25, 0.25, 0.5855]], "relaxed_in": "r²SCAN", "starting_structure": "a calculated one from the Alexandria database"}, "values": {"r²SCAN_gap_without_the_coupling_eV": 0.62, "r²SCAN_gap_with_the_coupling_eV": 0.6, "valence_top_at": "near k = (0.29, 0.29, 0)", "conduction_bottom_at": "Z", "valence_spin_splitting_meV": 0, "valence_spin_splitting_coefficient_α_eV_Å": 0, "conduction_spin_splitting_meV": 0, "conduction_spin_splitting_coefficient_α_eV_Å": 0}, "ground_state": {"method": "r²SCAN", "program": "dft", "energy_above_hull_meV_per_atom": 29, "magnetic_order": "none"}, "notes_on_the_results": {"notes": ["Without the coupling, neither edge is a threefold level that lies clear of the other bands, so no split-off energy is given.", "The remaining notes are on the crystal's structure and ground state.", "At its size, the gap in r²SCAN is typically 20 to 40% too narrow, by our tests, and can be under half the real one."]}, "run_times": {"this_property": ["r²SCAN+SOC single point with band energies (10 atoms, 100 k-points, with a search for the band edges over many further k-points): 12 s on 16 vCPUs (Intel Xeon)."]}}